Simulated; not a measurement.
{"formula": "Hg3TiO2F6", "space_group": "R-3m", "property": "spin–orbit splittings at the band edges", "method": {"name": "r²SCAN with spin–orbit coupling", "program": "dft", "known_error": "In our tests on 11 semiconductors with no atom heavier than tellurium, r²SCAN's split-off energies were typically 5% under the measured ones (in Carrier and Wei, arXiv:cond-mat/0403409), while its gaps are usually too narrow, and its spin splittings have had only one test against measurement (Sakano et al., arXiv:1205.3005)."}, "notes": ["The bands, and so the gap, were made self-consistent with spin–orbit coupling, with no atom moved.", "The crystal has an inversion, which with time reversal keeps every level twofold, so no band's spins are split.", "Coordinates of k are in the reciprocal axes of the conventional cell.", "The remaining notes are on the crystal's structure and ground state.", "The gap of a halide in r²SCAN+rVV10 is typically 25 to 35% too narrow, by our tests."], "structure": {"cell": {"a": 7.218, "c": 11.316}, "sites": [["Hg", "9d", 0.5, 0, 0.5], ["Ti", "3b", 0, 0, 0.5], ["O", "6c", 0, 0, 0.1657], ["F", "18h", 0.1214, 0.8786, 0.5962]], "relaxed_in": "r²SCAN+rVV10", "starting_structure": "a calculated one, made by putting other elements into a structure from the Materials Project or the Crystallography Open Database and relaxing it with the learned potential PET-OMat"}, "values": {"r²SCAN_gap_without_the_coupling_eV": 1.27, "r²SCAN_gap_with_the_coupling_eV": 1.26, "valence_top_at": "zone-boundary point k = (0, 0, 1.5)", "conduction_bottom_at": "Γ", "valence_spin_splitting_meV": 0, "valence_spin_splitting_coefficient_α_eV_Å": 0, "conduction_spin_splitting_meV": 0, "conduction_spin_splitting_coefficient_α_eV_Å": 0}, "ground_state": {"method": "r²SCAN+rVV10", "program": "dft", "energy_above_hull_meV_per_atom": 0, "magnetic_order": "none"}, "notes_on_the_results": {"notes": ["Without the coupling, neither edge is a threefold level that lies clear of the other bands, so no split-off energy is given."]}, "run_times": {"this_property": ["r²SCAN single point, 2 runs (12 atoms): 7 s (50 k-points) and 14 s (200 k-points) on 4 vCPUs (Intel Xeon).", "r²SCAN single point with band energies, 2 runs (12 atoms, 50 k-points): 5 s (bands at 6 k-points) and 19 s (bands at 50 k-points) on 4 vCPUs (Intel Xeon).", "r²SCAN+SOC single point with band energies (12 atoms, 50 k-points, with a search for the band edges over many further k-points): 10 s on 16 vCPUs (Intel Xeon).", "Together these used 5.7 vCPU-minutes."]}}